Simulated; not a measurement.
{"formula": "PbClF", "space_group": "P4/nmm", "property": "Seebeck coefficient against doping and temperature", "of": {"carriers": "holes"}, "method": {"name": "Boltzmann equation at a constant relaxation time, on r²SCAN's bands with spin–orbit coupling", "program": "The DFT code and BoltzTraP2 26.3.1", "known_error": "In our only tests with gaps over 1 eV in r²SCAN, on three oxides and TiCoSb, whose gaps reach 2.2 eV, it fell short of all 14 measured coefficients, typically by a third."}, "notes": ["BoltzTraP2 interpolated the bands from 304 k-points that symmetry leaves distinct, and misses further points near the edges by about 1 meV.", "Each mass is that of one parabolic band with as many holes and the same conductivity or Seebeck coefficient.", "The values without an axis are for grains of all orientations side by side.", "While one sign of carrier conducts, the coefficient depends on how the relaxation time changes with energy, and not on its length. The second set of values has scattering in proportion to the density of states, which in doped crystals missed measurements by more, nearly always falling short, and sometimes had the wrong sign.", "Doping only moves the Fermi level in the static crystal's bands, which is crude at 10²¹ per cm³. Phonon drag and polarons are left out, and whether the crystal can be so doped or so heated isn't calculated.", "The remaining notes are on the crystal's structure and ground state.", "Without spin–orbit coupling, the gap in r²SCAN of a halide of Tl or Pb is typically about 10% too narrow.", "With spin–orbit coupling a gap in r²SCAN is usually too narrow, so it needn't be nearer the real one than the gap without."], "caution": "Some of these results are doubtful; see the notes after them.", "structure": {"origin_choice": 2, "cell": {"a": 4.108, "c": 7.262}, "sites": [["Pb", "2c", 0.25, 0.25, 0.2043], ["Cl", "2c", 0.25, 0.25, 0.6502], ["F", "2a", 0.75, 0.25, 0]], "relaxed_in": "r²SCAN", "starting_structure": "a measured one from the Crystallography Open Database"}, "values": {"net_doping_per_cm3": [1e+18, 1e+19, 1e+20, 1e+21], "seebeck_coefficient_microvolt_per_K": {"300 K": [700, 502, 305, 117], "600 K": [770, 571, 373, 179], "900 K": [816, 618, 419, 225]}, "seebeck_coefficient_with_scattering_by_density_of_states_microvolt_per_K": {"300 K": [665, 467, 272, 91], "600 K": [734, 536, 338, 143], "900 K": [782, 584, 386, 191]}, "seebeck_coefficient_by_axis_microvolt_per_K": {"a": {"300 K": [699, 501, 304, 116], "600 K": [769, 570, 372, 179], "900 K": [816, 618, 419, 225]}, "c": {"300 K": [730, 532, 334, 139], "600 K": [786, 588, 389, 190], "900 K": [816, 618, 420, 221]}}, "conductivity_over_relaxation_time_1e18_per_ohm_m_s": {"300 K": [0.024, 0.24, 2.4, 22], "600 K": [0.019, 0.19, 1.9, 17], "900 K": [0.015, 0.15, 1.4, 13]}, "conductivity_over_relaxation_time_by_axis_1e18_per_ohm_m_s": {"a": {"300 K": [0.035, 0.35, 3.4, 31], "600 K": [0.027, 0.27, 2.7, 24], "900 K": [0.021, 0.21, 2.1, 19]}, "c": {"300 K": [0.0024, 0.024, 0.24, 2.6], "600 K": [0.0023, 0.023, 0.23, 2.2], "900 K": [0.0019, 0.019, 0.18, 1.7]}}, "fermi_level_below_the_valence_band_top_eV": {"300 K": [-0.15, -0.09, -0.03, 0.05], "600 K": [-0.36, -0.24, -0.12, 0.02], "900 K": [-0.58, -0.41, -0.23, -0.04]}, "conductivity_mass_in_electron_masses": {"300 K": [1.2, 1.2, 1.2, 1.3], "600 K": [1.5, 1.5, 1.5, 1.6], "900 K": [1.9, 1.9, 1.9, 2.1]}, "seebeck_mass_in_electron_masses": {"300 K": [5.0, 5.0, 4.9, 4.3], "600 K": [4.2, 4.2, 4.2, 4.0], "900 K": [4.0, 4.0, 4.0, 4.0]}, "highest_power_factor_over_relaxation_time_1e10_W_per_m_K2_s": {"300 K": 33, "600 K": 55, "900 K": 68}, "doping_at_that_power_factor_per_cm3": {"300 K": 5e+20, "600 K": 1e+21, "900 K": 1e+21}, "seebeck_coefficient_at_that_power_factor_microvolt_per_K": {"300 K": 170, "600 K": 179, "900 K": 225}, "gap_of_these_bands_eV": 3.55}, "ground_state": {"method": "r²SCAN", "program": "dft", "energy_above_hull_meV_per_atom": 0, "magnetic_order": "none"}, "notes_on_the_results": {"notes": ["The bands have a gap of 3.55 eV, against a gap of 3.90 eV without spin–orbit coupling.", "Within 0.3 eV of their top, the valence bands have maxima at a point near k = (0.42, 0, 0.48) (4 valleys) and at Z (one valley, 0.01 eV lower). Here k is in the reciprocal axes of the conventional cell. Valleys with a barrier of under 15 meV between them count as one.", "The highest power factor is sought among the dopings of 10¹⁷ to 10²¹ per cm³ that give the coefficient the carriers' own sign, and leave the Fermi level within 0.5 eV of the gap. At 600 and 900 K it is still rising at one of those limits."]}, "run_times": {"this_property": ["r²SCAN+SOC single point with band energies, 2 runs (6 atoms, 72 k-points): 13 s (bands at 10 k-points) and 14 s (bands at 40 k-points) on 4 vCPUs.", "r²SCAN+SOC single point with band energies, 2 runs (6 atoms, 72 k-points): 10 s (bands at 139 k-points) and 11 s (bands at 147 k-points) on 16 vCPUs (AMD EPYC).", "BoltzTraP2, band interpolation and Boltzmann transport (6 atoms, 8 bands, 304 irreducible k-points): 12 s on 4 vCPUs (Intel Xeon).", "BoltzTraP2, band interpolation and search for valleys (6 atoms, 8 bands, 304 irreducible k-points): 10 s on 4 vCPUs (Intel Xeon).", "Together these used 8.9 vCPU-minutes."]}}